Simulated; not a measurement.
{"formula": "CsNa2CuS2", "space_group": "I4/mmm", "property": "spin–orbit splittings at the band edges", "method": {"name": "r²SCAN with spin–orbit coupling", "program": "dft", "known_error": "In our tests on 11 semiconductors with no atom heavier than tellurium, r²SCAN's split-off energies were typically 5% under the measured ones (in Carrier and Wei, arXiv:cond-mat/0403409), while its gaps are usually too narrow, and its spin splittings have had only one test against measurement (Sakano et al., arXiv:1205.3005)."}, "notes": ["The bands, and so the gap, were made self-consistent with spin–orbit coupling, with no atom moved.", "The crystal has an inversion, which with time reversal keeps every level twofold, so no band's spins are split.", "Coordinates of k are in the reciprocal axes of the conventional cell.", "The remaining notes are on the crystal's structure and ground state.", "r²SCAN+rVV10 puts Cu's and Ag's filled d levels too high, so such a compound's gap is typically 0.6 to 1.1 eV too narrow, and can close."], "values": {"r²SCAN_gap_without_the_coupling_eV": 2.58, "r²SCAN_gap_with_the_coupling_eV": 2.53, "valence_top_at": "zone-boundary point k = (0, 0, 1)", "conduction_bottom_at": "Γ", "valence_spin_splitting_meV": 0, "valence_spin_splitting_coefficient_α_eV_Å": 0, "conduction_spin_splitting_meV": 0, "conduction_spin_splitting_coefficient_α_eV_Å": 0}, "structure": {"cell": {"a": 4.912, "c": 13.533}, "sites": [["Cs", "2a", 0, 0, 0], ["Na", "4d", 0, 0.5, 0.25], ["Cu", "2b", 0, 0, 0.5], ["S", "4e", 0, 0, 0.3445]], "relaxed_in": "r²SCAN+rVV10", "starting_structure": "a calculated one, made by putting other elements into a structure from the Materials Project or the Crystallography Open Database and relaxing it with the learned potential PET-OMat"}, "ground_state": {"method": "r²SCAN+rVV10", "program": "dft", "energy_above_hull_meV_per_atom": 10, "magnetic_order": "none"}, "notes_on_the_results": {"notes": ["Without the coupling, neither edge is a threefold level that lies clear of the other bands, so no split-off energy is given.", "The remaining notes are on the crystal's structure and ground state.", "The crystal's relaxation began in space group I4mm with 6 atoms in the primitive cell, and ended within 0.03 Å of the higher symmetry of space group I4/mmm."]}, "run_times": {"this_property": ["r²SCAN single point, 2 runs (6 atoms): 5 s (75 k-points) and 7 s (243 k-points) on 4 vCPUs (AMD EPYC).", "r²SCAN single point with band energies, 2 runs (6 atoms, 75 k-points): 6 s (bands at 6 k-points) and 8 s (bands at 39 k-points) on 4 vCPUs (AMD EPYC).", "r²SCAN+SOC single point with band energies (6 atoms, 75 k-points, with a search for the band edges over many further k-points): 9 s on 16 vCPUs (Intel Xeon).", "Together these used 4.1 vCPU-minutes."]}}